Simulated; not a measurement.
{"formula": "Sr4SnSi3", "space_group": "Pmm2", "property": "relaxed structure and formation energy", "method": {"name": "r²SCAN", "program": "dft", "known_error": "On alloys and other crystals with few anions or none in our tests, it missed measured formation enthalpies by 0.05 eV per atom and volumes by 1.5% on average. Its competing phases and elements may have used any of our builds. Put on one zero, their energies agreed within 0.13 meV per atom in nine of ten, but about one magnetic run in fifty ended in another state."}, "notes": ["A learned potential took the relaxation's first steps, and DFT finished it. No distortion of lower symmetry was looked for, except any that an order of spins or orbitals brings, so the crystal may be unstable against one.", "The values with spin–orbit coupling rest on a further run, with no atom moved. All the others leave it out.", "The hull is built from a list of measured and predicted phases of these elements, in the same method. Most of those were relaxed by a learned potential and then loosely by DFT, which in a few left the potential's cell as it was.", "The states at the Fermi level are averaged over about 0.1 eV.", "A label such as Sr1 counts that element's sites, in the structure's order.", "The formation energy is relative to fcc Sr (ferromagnetic in r²SCAN, unlike the real metal; the moments lower that metal by about 8 meV per Sr atom), grey Sn and diamond Si.", "Our list of phases has no other structure of this formula, so none was compared.", "r²SCAN puts grey tin, the reference for Sn, about 0.1 eV per atom too far below white tin, the metal (against the real difference in Mehl et al., arXiv:2010.07168). So a metal's formation energy can be about 0.1 eV too high for each Sn atom, as our fit to measured intermetallics also finds, with a wide scatter. That changes its energy above the hull only where elemental Sn is a competing phase."], "structure": {"cell": {"a": 4.186, "b": 4.894, "c": 11.532}, "sites": [["Sr", "1a", 0, 0, 0], ["Sr", "1b", 0, 0.5, 0.4841], ["Sr", "1c", 0.5, 0, 0.2649], ["Sr", "1d", 0.5, 0.5, 0.7728], ["Sn", "1a", 0, 0, 0.6982], ["Si", "1b", 0, 0.5, 0.1927], ["Si", "1c", 0.5, 0, 0.5506], ["Si", "1d", 0.5, 0.5, 0.0683]], "relaxed_in": "r²SCAN", "before_relaxation": {"source": "a calculated one, made by putting other elements into a structure from the Materials Project or the Crystallography Open Database and relaxing it with the learned potential PET-OMat", "space_group": "Pmm2", "cell": {"a": 4.213, "b": 4.916, "c": 11.542}, "sites": [["Sr", "1a", 0, 0, 0], ["Sr", "1b", 0, 0.5, 0.485], ["Sr", "1c", 0.5, 0, 0.265], ["Sr", "1d", 0.5, 0.5, 0.7733], ["Sn", "1a", 0, 0, 0.6985], ["Si", "1b", 0, 0.5, 0.1934], ["Si", "1c", 0.5, 0, 0.5503], ["Si", "1d", 0.5, 0.5, 0.068]]}}, "values": {"formation_energy_eV_per_atom": -0.577, "energy_above_hull_meV_per_atom": 32, "cohesive_energy_eV_per_atom": 3.63, "band_gap_eV": 0.0, "states_at_fermi_level_per_eV_per_atom": 0.32, "unenhanced_sommerfeld_coefficient_mJ_per_K2_per_mol_of_atoms": 0.76, "density_g_per_cm3": 3.89, "volume_Å3_per_atom": 29.53, "magnetic_order": "none", "formation_energy_with_spin_orbit_eV_per_atom": -0.578, "band_gap_with_spin_orbit_eV": 0.0, "states_at_fermi_level_with_spin_orbit_per_eV_per_atom": 0.32, "dimensions_of_bonding": 3, "is_polar": true, "nearest_neighbours_Å": {"Si–Si": 2.54, "Sn–Si": 2.7, "Sr–Si": 3.29, "Sr–Sn": 3.33}, "neighbours": {"Sr1": "6 Si at 3.31 Å, 1 Sn at 3.48 Å and 8 Sr (2 at 3.70, 4 at 4.15 and 2 at 4.19 Å)", "Sr2": "5 Si (4 at 3.31 and 1 at 3.36 Å), 2 Sn at 3.48 Å and 8 Sr (2 at 3.93, 4 at 4.09 and 2 at 4.19 Å)", "Sr3": "7 Si (1 at 3.29, 4 at 3.33 and 2 at 3.34 Å) and 8 Sr (2 at 3.70, 4 at 4.09 and 2 at 4.19 Å)", "Sr4": "4 Sn at 3.33 Å, 3 Si (1 at 3.41 and 2 at 3.54 Å) and 8 Sr (2 at 3.93, 4 at 4.15 and 2 at 4.19 Å)", "Sn": "2 Si at 2.70 Å (102° apart) and 7 Sr (4 at 3.33 and 3 at 3.48 Å)", "Si1 and Si3": "2 Si at 2.54 Å (111° apart) and 7 Sr at 3.31 to 3.41 Å", "Si2": "2 Sn at 2.70 Å (102° apart) and 7 Sr (1 at 3.29, 4 at 3.31 and 2 at 3.54 Å)"}, "lowest_mixture_of_other_formulas": [{"formula": "SrSi", "space_group": "Cmcm", "share_of_atoms": 0.75, "formation_energy_eV_per_atom": -0.547, "structure_is_from": "the Materials Project"}, {"formula": "SrSn", "space_group": "Cmcm", "share_of_atoms": 0.25, "formation_energy_eV_per_atom": -0.795, "structure_is_from": "the Materials Project"}], "energy_above_that_mixture_meV_per_atom": 32}, "notes_on_the_results": {"notes": ["No moments survive from a start with parallel spins."]}, "run_times": {"relaxation_and_ground_state": ["r²SCAN single point, 4 runs (8 atoms): from 13 s (189 k-points, light settings) to 25 s (189 k-points, spin-polarised, light settings) on 4 vCPUs (AMD EPYC), summing to 82 s.", "r²SCAN relaxation (8 atoms, 180 k-points, 5 steps): 11 s on 16 vCPUs (AMD EPYC).", "r²SCAN single point with band energies (8 atoms, 192 k-points, bands at 186 k-points): 10 s on 16 vCPUs (AMD EPYC).", "r²SCAN single point with density of states (8 atoms, 108 k-points, 864-point k-mesh for the density of states): 12 s on 16 vCPUs (AMD EPYC).", "r²SCAN+SOC single point with density of states (8 atoms, 108 k-points, 864-point k-mesh for the density of states): 37 s on 16 vCPUs (AMD EPYC).", "Together these used 24 vCPU-minutes."]}}